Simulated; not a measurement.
{"step": "SiHF2* → SiHF* + F*", "face": "Ir(100)", "about": "Part of a network of reactions for the thermal atomic layer deposition of Ir on itself. The slab was cut from the crystal at rev-vdW-DF2's lattice (a = 3.859 Å), and is 7.7 Å thick, with its lowest 60% of atoms held. In rev-vdW-DF2 its surface energy is 22% above that of the lowest face that was tried, (111). In rev-vdW-DF2's tests of this slab with Cl, CO and an adatom, a finer k-mesh than the energies' moved an energy of adsorption by up to 0.009 eV (0.5%), a wider cell (where the site was the same) by 0.02 eV (0.9%), and more held layers by 0.06 eV (3.3%), where the percentages are of those energies' mean size. This face is as it was cut. A real clean Ir(100) takes on a denser, nearly hexagonal top layer, which many adsorbates undo, and which wasn't calculated.", "method": "Plane-wave PAW DFT in our DFT code. rev-vdW-DF2 made the structures and vibrations, from starts that learned potentials proposed, and r²SCAN+rVV10, optB88-vdW and RPBE are single points on those structures. optB88-vdW is close kin to rev-vdW-DF2, so their agreement shows little, and RPBE has no dispersion, so it binds large fragments too weakly. A star marks what is adsorbed. Each fragment is alone in its cell on a clean face, where a film that grows is crowded and rough. Energies are electronic, with no zero-point energy unless they say so. The slab is Ir80, with its lowest 48 atoms held, in a cell of 1.19 nm² by 25 Å, with a dipole correction. Its k-mesh is 2×2 shifted for structures and 3×3 shifted for energies, which are extrapolated from a Gaussian smearing of 0.2 eV. Each energy had a search for lower electronic states. rev-vdW-DF2's also tested for a magnet, and the other methods have spin only where it found one. Wavenumbers are with the slab held still, so by the reduced mass the stretch of a bond to one of its atoms is too low, by up to about half where that atom is much the lighter. Reactants and products are each at their lowest found, and apart, from runs that aren't among those timed here. Atoms count as bonded within 1.22 times the sum of their covalent radii plus 0.1 Å, and hollows of different stacking aren't told apart.", "search": "The learned potential PET-MAD began 18 scans and 40 guesses with the bonds half made, and refined the lowest, which it also tried at 24 other places. Another learned potential climbed from 32 copies of the lowest tops. DFT tried 2 of the lowest paths, and a lower one may exist. Moves between sites and conformers are taken to be faster than the step. One calculator jumped between all these structures, which is the likely cause of any warning on its trajectory's energy.", "known_errors": ["Against 15 barriers of small molecules on Ru, Rh, Ir and NiAl, derived from measurements (three are those of functionals that match molecular beams, one of them RPBE), the mean absolute error was 0.41 eV (46% of the mean size) in rev-vdW-DF2, 0.50 (55%) in r²SCAN+rVV10, 0.35 (39%) in optB88-vdW and 0.16 (18%) in RPBE. On average rev-vdW-DF2 put the 7 from the gas 0.56 eV (77%) too low, the 5 splittings on the surface 0.29 eV (31%) too low and the 3 recombinations 0.28 eV (22%) too high. In rev-vdW-DF2, 29 differences between them of over 0.2 eV (0.87 on average) were 58% off, and 86% had the right sign. So rev-vdW-DF2 missed our pass mark (0.2 eV and 25%, with differences under 50% off and 85% right in sign). RPBE met it. Trends between faces are barely tested. No measured case had a halogen, a precursor or a large ligand, or was on Mo or a silicide.", "A random 162 steps were searched again on PET-MAD alone, about three times as hard and from another seed. In rev-vdW-DF2 its top was over 0.1 eV lower (about 14% of a typical barrier) in 24, and that much higher in 11. Only 10 of the lower ones were converged saddles that lead to the products, and those were at most 0.5 eV lower.", "As a test of the program alone, VASP made r²SCAN+rVV10 single points on the same structures for 1099 steps of smaller fragments without spin. Its barriers differed from our DFT code's by a mean 0.004 eV (0.6% of their mean size), and by at most 0.03."], "outcome": "On the lowest proposed path DFT couldn't converge this step's saddle, so the barrier is only an estimate, which may be too high or too low. The top is no stationary point: DFT relaxed it with its reacting coordinates held where PET-MAD's path was highest, and with springs on any other bond within the adsorbate that was about to part. ", "reaction_energy_eV": {"rev-vdW-DF2": 0.66, "r²SCAN+rVV10": 0.57, "optB88-vdW": 0.72, "RPBE": 0.8, "range": "0.23 eV, 33% of their mean size (0.15 eV without RPBE)", "signs": "agree"}, "in_rev-vdW-DF2": {"apart": {"SiHF2*": "Si to 1 Ir", "F*": "F to 2 Ir", "SiHF*": "Si to 2 Ir"}, "at_the_top": {"bonds_to_the_slab_Å": {"F1–Ir(s)": [2.16, 2.18], "Si2–Ir(s)": [2.24, 2.28], "H3–Ir(s)": [1.64]}, "own_bonds_Å": {"Si2–H3": 1.78, "Si2–F4": 1.59}, "bader_charge_e": 0.36, "bader_charges_e": {"F1": -0.62, "Si2": 2.01, "H3": -0.2, "F4": -0.83}, "work_function_eV": {"clean": 5.81, "with_it": 5.76}, "d_band_centre_of_the_bonded_atoms_when_clean_eV": -2.02, "largest_move_of_a_slab_atom_Å": 0.24, "wavenumbers_cm-1": "196i 52 108 129 161 201 286 333 344 862 914 1966"}}, "notes": ["Past the top further bonds part, to give SiF* + F* + H*, so the path doesn't end at the equation's products, and any backward rate follows only from detailed balance.", "In r²SCAN+rVV10 the top lies below the reactants or the products, so the barrier is only the rise to the higher of those."], "run_times": ["a search for a fragment's poses with the learned potential PET-MAD (84 atoms): 629 s on 16 vCPUs (AMD EPYC).", "a search for a step's saddles with the learned potential PET-MAD (84 atoms): 2,309 s on 16 vCPUs (Intel Xeon).", "rev-vdW-DF2 search for a saddle and its ends in our DFT code, with the learned potential PET-MAD choosing the steps, 2 runs (84 atoms): 754 to 4,843 s each on 16 vCPUs (AMD EPYC, Intel Xeon).", "rev-vdW-DF2 relaxation of a slab in our DFT code (80 atoms): 58 s on 16 vCPUs (Intel Xeon).", "rev-vdW-DF2 single point on a slab in our DFT code, with a search for lower electronic states, 3 runs (80 to 84 atoms): 29 to 641 s each on 16 vCPUs (AMD EPYC).", "r²SCAN+rVV10 single point on a slab in our DFT code, with a search for lower electronic states, 2 runs (80 to 84 atoms): 193 to 315 s each on 16 vCPUs (AMD EPYC, Intel Xeon).", "optB88-vdW single point on a slab in our DFT code, with a search for lower electronic states, 2 runs (80 to 84 atoms): 49 to 56 s each on 16 vCPUs (AMD EPYC).", "RPBE single point on a slab in our DFT code, with a search for lower electronic states, 2 runs (80 to 84 atoms): 56 to 62 s each on 16 vCPUs (AMD EPYC).", "searches for saddles and their ends with a learned potential, and not DFT (84 atoms): 9 s on one shared H100.", "rev-vdW-DF2 force constants of an adsorbate by finite differences in our DFT code (84 atoms): 453 s on 16 vCPUs (AMD EPYC)."]}